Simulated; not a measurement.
{"formula": "RbSn2Cl5", "space_group": "I4/mcm", "property": "dielectric response", "method": {"name": "r²SCAN perturbation theory for the field, and r²SCAN+rVV10 finite displacements for the vibrations, at 0 K", "program": "dft", "known_error": "In our tests against measurements, in r²SCAN, electronic permittivities of main-group and closed-shell compounds were typically 4% too high (65 crystals)."}, "notes": ["The indices and the reflectance, at normal incidence, hold well below the gap and above the vibrations, and the polarisability is by Clausius and Mossotti's relation. A single permittivity is a mean over directions, and the single index and the reflectance follow from the mean electronic permittivity. The principal indices are listed lowest first, and the birefringence is their spread.", "Tensors have x along a and y in the plane of a and b, and a Born tensor is that of the atom at its site's listed position, with a row for each direction of the field. An element's sites are numbered in the structure's order.", "The listed frequencies are harmonic, at Γ and transverse, with each degenerate set given once, and a negative one is imaginary. Stability away from Γ wasn't calculated.", "The values leave out spin–orbit coupling.", "The remaining notes are on the crystal's structure and ground state.", "The gap of a halide in r²SCAN+rVV10 is typically 25 to 35% too narrow, by our tests."], "caution": "Some of these results are doubtful; see the notes after them.", "values": {"static_permittivity": null, "electronic_permittivity": 3.92, "ionic_permittivity": null, "refractive_index": 1.98, "principal_refractive_indices": [1.806, 2.063, 2.063], "birefringence": 0.257, "reflectance_below_the_gap": 0.108, "electronic_polarisability_Å3_per_formula_unit": 26.4, "static_permittivity_tensor": null, "electronic_permittivity_tensor": [[4.26, 0, 0], [0, 4.26, 0], [0, 0, 3.26]], "born_charges_e": [{"site": "Rb", "mean": 1.32, "tensor": [[1.18, 0, 0], [0, 1.18, 0], [0, 0, 1.6]]}, {"site": "Sn", "mean": 3.23, "tensor": [[3.76, -0.11, 0], [-0.11, 3.76, 0], [0, 0, 2.15]]}, {"site": "Cl1", "mean": -2.03, "tensor": [[-2.78, 0.28, 0], [-0.28, -2.78, 0], [0, 0, -0.52]]}, {"site": "Cl2", "mean": -1.44, "tensor": [[-1.48, -0.28, -0.29], [-0.28, -1.48, -0.29], [-0.19, -0.19, -1.35]]}], "infrared_active_frequencies_cm-1": [-14, 55, 83, 90, 110, 114, 132, 141, 179, 226, 229], "permittivity_that_each_adds": null, "other_optical_frequencies_cm-1": [41, 46, 52, 59, 61, 63, 74, 74, 92, 103, 110, 119, 119, 121, 123, 133, 138, 164, 196, 209, 226, 256], "highest_polar_longitudinal_frequency_cm-1": 264}, "structure": {"cell": {"a": 7.99, "c": 14.056}, "sites": [["Rb", "4a", 0, 0, 0.25], ["Sn", "8h", 0.1751, 0.6751, 0], ["Cl", "4c", 0, 0, 0], ["Cl", "16l", 0.1669, 0.6669, 0.3665]], "relaxed_in": "r²SCAN+rVV10", "starting_structure": "a calculated one from the Materials Cloud three-dimensional crystals database, as copied in the data set Massive Atomic Diversity"}, "ground_state": {"method": "r²SCAN+rVV10", "program": "dft", "energy_above_hull_meV_per_atom": 0, "magnetic_order": "none"}, "notes_on_the_results": {"notes": ["The static permittivity is too unsure to count as a result. A polar vibration, at 14i cm⁻¹, is too near zero to tell whether the crystal would distort, since for such a vibration a real frequency under 20 cm⁻¹ can't be told from an imaginary one. From the electrons and the real vibrations alone, the static permittivity would be 9.74 in the plane of a and b and 6.53 along c, with a mean of 8.67. That leaves out a polar vibration that came out imaginary or at zero, so a real crystal's value may be far higher for a field along that vibration's dipole.", "The lowest optical vibration's kinetic energy is 57% Sn and 37% Cl, and the highest one's 75% Cl and 25% Sn.", "By site, the lowest vibration's kinetic energy is 57% Sn, 22% Cl1 and 15% Cl2.", "The structure's symmetry forbids piezoelectricity."]}, "run_times": {"this_property": ["r²SCAN+rVV10 finite-difference Γ-point phonons with their ground state (16 atoms, 3×3×3 k-mesh): 37 s on 16 vCPUs (AMD EPYC).", "r²SCAN DFPT permittivity and Born charges with their ground state (16 atoms, 3×3×3 k-mesh, further k-points of its own for the field's response): 33 s on 16 vCPUs (AMD EPYC).", "Together these used 19 vCPU-minutes."]}}